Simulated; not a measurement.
{"series": "Exchange of hydroxide, oxide or water for L, with a charge of 0, to give Zr(IV) with 2 × L, at a net charge of 0", "what_changes": "the ligand L", "about": "These values are gathered from the members' own records, and the series may have further members that aren't given here. A pair of members is compared in the methods that have both. The methods disagree on it if two put it in opposite orders, each by more than any stated margin, and it's otherwise too close to tell if one is within that margin. Signs are counted likewise. A percentage is null where the mean size is within the margin. Agreement between methods doesn't show that they're right.", "quantities": [{"quantity": "log₁₀ K of exchange, with 12 outer waters", "methods_and_checks": ["Single points in def2-TZVPD and SMD water, with any CCSD(T) in a local approximation (DLPNO) and near its basis limit, on B3LYP-D4's structures and vibrations of the lowest forms that a learned potential proposed, at 25 °C. Any CCSD(T) has ωB97M-V's outer waters. All methods share their arrangements, which scatter by about 6 kJ/mol a solute, so small differences between members may be chance. We found too few measured constants of this sort to check it. As a rough guide, this is the check of our binding constants. Against 553 binding constants that were measured, or follow from measured constants, ωB97M-V's values with 12 outer waters were 2.5 powers of ten off on average (50% of their mean size), with a mean error of +1.8."], "members": [{"member": "acetate, as C₂H₄O₂", "note": "[Zr(C₂H₃O₂)(OH)₃(H₂O)₂] + C₂H₄O₂ ⇌ [Zr(C₂H₃O₂)₂(OH)₂(H₂O)] + 2 H₂O.", "ωB97M-V": 2.7, "PBE0-D3(BJ)": 1.6, "r²SCAN-D4": 1.9, "CCSD(T)": 3.7}, {"member": "acetylacetonate, as C₅H₈O₂", "note": "[Zr(C₅H₇O₂)(OH)₃(H₂O)] + C₅H₈O₂ ⇌ [Zr(C₅H₇O₂)₂(OH)₂] + 2 H₂O.", "ωB97M-V": 3.4, "PBE0-D3(BJ)": 5.4, "r²SCAN-D4": 5.6}, {"member": "fluoride, as HF", "note": "[ZrF(OH)₃(H₂O)₂] + HF ⇌ [ZrF₂(OH)₂(H₂O)₂] + H₂O.", "ωB97M-V": 9.2, "PBE0-D3(BJ)": 8.6, "r²SCAN-D4": 7.5, "CCSD(T)": 8.9}, {"member": "glycinate, as C₂H₅NO₂", "note": "[Zr(C₂H₄NO₂)(OH)₃(H₂O)] + C₂H₅NO₂ ⇌ [Zr(C₂H₄NO₂)₂(OH)₂(H₂O)₂].", "ωB97M-V": 5.2, "PBE0-D3(BJ)": 1.8, "r²SCAN-D4": 3.1}, {"member": "malonate, as C₃H₄O₄", "note": "[Zr(C₃H₂O₄)(OH)₂(H₂O)₄] + C₃H₄O₄ ⇌ [Zr(C₃H₂O₄)₂(H₂O)₄] + 2 H₂O.", "ωB97M-V": 8.1, "PBE0-D3(BJ)": 8.0, "r²SCAN-D4": 7.1}, {"member": "oxalate, as C₂H₂O₄", "note": "[Zr(C₂O₄)(OH)₂(H₂O)₃] + C₂H₂O₄ ⇌ [Zr(C₂O₄)₂(H₂O)₄] + H₂O.", "ωB97M-V": 10.1, "PBE0-D3(BJ)": 9.7, "r²SCAN-D4": 8.6}, {"member": "peroxide, as H₂O₂", "note": "[Zr(O₂)(OH)₂(H₂O)₂] + H₂O₂ ⇌ [Zr(O₂)₂(H₂O)₄].", "ωB97M-V": 12.0, "PBE0-D3(BJ)": 9.6, "r²SCAN-D4": 11.9, "CCSD(T)": 14.1}, {"member": "phosphate, as H₃PO₄", "note": "[Zr(HPO₄)(OH)₂(H₂O)₃] + H₃PO₄ + H₂O ⇌ [Zr(HPO₄)(H₂PO₄)(OH)(H₂O)₅].", "ωB97M-V": 6.5, "PBE0-D3(BJ)": 3.2, "r²SCAN-D4": 4.2}, {"member": "silicate, as H₄SiO₄", "note": "[Zr(H₃SiO₄)(OH)₃(H₂O)₂] + H₄SiO₄ ⇌ [Zr(H₃SiO₄)₂(OH)₂(H₂O)₃].", "ωB97M-V": 1.5, "PBE0-D3(BJ)": -1.6, "r²SCAN-D4": -1.3}], "agreement": {"margin": 0.5, "all methods": {"on_each_member's_sign": {"agree": 8, "disagree": 1}, "on_each_pair's_order": {"agree": 31, "disagree": 2, "too_close_to_tell": 3}}, "PBE0-D3(BJ) against ωB97M-V": {"on_each_member's_sign": {"agree": 8, "disagree": 1}, "on_each_pair's_order": {"agree": 32, "disagree": 2, "too_close_to_tell": 2}, "mean_difference": -1.38, "mean_absolute_difference_as_percent_of_the_mean_size": 27.9, "mean_absolute_difference_in_changes_between_members_as_percent_of_their_mean_size": 48.8}, "r²SCAN-D4 against ωB97M-V": {"on_each_member's_sign": {"agree": 8, "disagree": 1}, "on_each_pair's_order": {"agree": 33, "disagree": 2, "too_close_to_tell": 1}, "mean_difference": -1.12, "mean_absolute_difference_as_percent_of_the_mean_size": 24.7, "mean_absolute_difference_in_changes_between_members_as_percent_of_their_mean_size": 38.0}, "CCSD(T) against ωB97M-V": {"on_each_member's_sign": {"agree": 3, "disagree": 0}, "on_each_pair's_order": {"agree": 3, "disagree": 0}, "mean_difference": 0.933, "mean_absolute_difference_as_percent_of_the_mean_size": 14.2, "mean_absolute_difference_in_changes_between_members_as_percent_of_their_mean_size": 25.8}}}, {"quantity": "log₁₀ K of exchange, with no outer waters", "methods_and_checks": ["Single points in def2-TZVPD and SMD water, with any CCSD(T) in a local approximation (DLPNO) and near its basis limit, on B3LYP-D4's structures and vibrations of the lowest forms that a learned potential proposed, at 25 °C. Each species' form was chosen by ωB97M-V, allowing for outer waters, and so needn't be its lowest without them, or in another method. We found too few measured constants of this sort to check it. As a rough guide, this is the check of our binding constants. Against 553 binding constants that were measured, or follow from measured constants, ωB97M-V's values with no outer waters were 9.3 powers of ten off on average (185% of their mean size), with a mean error of +9.3."], "members": [{"member": "acetate, as C₂H₄O₂", "note": "[Zr(C₂H₃O₂)(OH)₃(H₂O)₂] + C₂H₄O₂ ⇌ [Zr(C₂H₃O₂)₂(OH)₂(H₂O)] + 2 H₂O.", "ωB97M-V": 4.4, "PBE0-D3(BJ)": 3.1, "r²SCAN-D4": 3.4, "LC-ωPBE-D3(BJ)": 4.2, "CCSD(T)": 5.5}, {"member": "acetylacetonate, as C₅H₈O₂", "note": "[Zr(C₅H₇O₂)(OH)₃(H₂O)] + C₅H₈O₂ ⇌ [Zr(C₅H₇O₂)₂(OH)₂] + 2 H₂O.", "ωB97M-V": 5.1, "PBE0-D3(BJ)": 6.9, "r²SCAN-D4": 7.5, "LC-ωPBE-D3(BJ)": 4.3}, {"member": "fluoride, as HF", "note": "[ZrF(OH)₃(H₂O)₂] + HF ⇌ [ZrF₂(OH)₂(H₂O)₂] + H₂O.", "ωB97M-V": 11.4, "PBE0-D3(BJ)": 11.1, "r²SCAN-D4": 11.5, "LC-ωPBE-D3(BJ)": 11.9, "CCSD(T)": 11.1}, {"member": "glycinate, as C₂H₅NO₂", "note": "[Zr(C₂H₄NO₂)(OH)₃(H₂O)] + C₂H₅NO₂ ⇌ [Zr(C₂H₄NO₂)₂(OH)₂(H₂O)] + H₂O.", "ωB97M-V": 3.6, "PBE0-D3(BJ)": 2.8, "r²SCAN-D4": 2.4, "LC-ωPBE-D3(BJ)": 3.2, "CCSD(T)": 3.8}, {"member": "malonate, as C₃H₄O₄", "note": "[Zr(C₃H₂O₄)(OH)₂(H₂O)₃] + C₃H₄O₄ ⇌ [Zr(C₃H₂O₄)₂(H₂O)₄] + H₂O.", "ωB97M-V": 5.3, "PBE0-D3(BJ)": 4.6, "r²SCAN-D4": 5.0, "LC-ωPBE-D3(BJ)": 5.3}, {"member": "oxalate, as C₂H₂O₄", "note": "[Zr(C₂O₄)(OH)₂(H₂O)₃] + C₂H₂O₄ ⇌ [Zr(C₂O₄)₂(H₂O)₄] + H₂O.", "ωB97M-V": 10.4, "PBE0-D3(BJ)": 9.6, "r²SCAN-D4": 9.9, "LC-ωPBE-D3(BJ)": 10.3}, {"member": "peroxide, as H₂O₂", "note": "[Zr(O₂)(OH)₂(H₂O)₂] + H₂O₂ ⇌ [Zr(O₂)₂(H₂O)₄].", "ωB97M-V": 1.4, "PBE0-D3(BJ)": -0.3, "r²SCAN-D4": 2.4, "LC-ωPBE-D3(BJ)": -0.1, "CCSD(T)": 3.5}, {"member": "phosphate, as H₃PO₄", "note": "[Zr(HPO₄)(OH)₂(H₂O)₃] + H₃PO₄ ⇌ [Zr(HPO₄)(H₂PO₄)(OH)(H₂O)₄].", "ωB97M-V": 7.1, "PBE0-D3(BJ)": 8.1, "r²SCAN-D4": 7.9, "LC-ωPBE-D3(BJ)": 8.0}, {"member": "silicate, as H₄SiO₄", "note": "[Zr(H₃SiO₄)(OH)₃(H₂O)₂] + H₄SiO₄ ⇌ [Zr(H₃SiO₄)₂(OH)₂(H₂O)₃].", "ωB97M-V": -0.4, "PBE0-D3(BJ)": -0.8, "r²SCAN-D4": 0.1, "LC-ωPBE-D3(BJ)": -0.8}], "agreement": {"margin": 0.5, "all methods": {"on_each_member's_sign": {"agree": 7, "disagree": 0, "too_close_to_tell": 2}, "on_each_pair's_order": {"agree": 30, "disagree": 1, "too_close_to_tell": 5}}, "PBE0-D3(BJ) against ωB97M-V": {"on_each_member's_sign": {"agree": 7, "disagree": 0, "too_close_to_tell": 2}, "on_each_pair's_order": {"agree": 33, "disagree": 0, "too_close_to_tell": 3}, "mean_difference": -0.356, "mean_absolute_difference_as_percent_of_the_mean_size": 17.9, "mean_absolute_difference_in_changes_between_members_as_percent_of_their_mean_size": 27.2}, "r²SCAN-D4 against ωB97M-V": {"on_each_member's_sign": {"agree": 8, "disagree": 0, "too_close_to_tell": 1}, "on_each_pair's_order": {"agree": 33, "disagree": 0, "too_close_to_tell": 3}, "mean_difference": 0.2, "mean_absolute_difference_as_percent_of_the_mean_size": 15.9, "mean_absolute_difference_in_changes_between_members_as_percent_of_their_mean_size": 29.0}, "LC-ωPBE-D3(BJ) against ωB97M-V": {"on_each_member's_sign": {"agree": 7, "disagree": 0, "too_close_to_tell": 2}, "on_each_pair's_order": {"agree": 34, "disagree": 0, "too_close_to_tell": 2}, "mean_difference": -0.222, "mean_absolute_difference_as_percent_of_the_mean_size": 9.8, "mean_absolute_difference_in_changes_between_members_as_percent_of_their_mean_size": 17.8}, "CCSD(T) against ωB97M-V": {"on_each_member's_sign": {"agree": 4, "disagree": 0}, "on_each_pair's_order": {"agree": 5, "disagree": 0, "too_close_to_tell": 1}, "mean_difference": 0.775, "mean_absolute_difference_as_percent_of_the_mean_size": 17.8, "mean_absolute_difference_in_changes_between_members_as_percent_of_their_mean_size": 26.3}}}, {"quantity": "the product's shortest bond from the centre to that ligand, in Å", "methods_and_checks": ["B3LYP-D4 in C-PCM water, with no outer waters. Each species' form was chosen by ωB97M-V, allowing for outer waters, and so needn't be its lowest without them, or in another method."], "members": [{"member": "acetate, as C₂H₄O₂", "note": "In [Zr(C₂H₃O₂)₂(OH)₂(H₂O)].", "B3LYP-D4": 2.258}, {"member": "acetylacetonate, as C₅H₈O₂", "note": "In [Zr(C₅H₇O₂)₂(OH)₂].", "B3LYP-D4": 2.133}, {"member": "fluoride, as HF", "note": "In [ZrF₂(OH)₂(H₂O)₂].", "B3LYP-D4": 2.008}, {"member": "glycinate, as C₂H₅NO₂", "note": "In [Zr(C₂H₄NO₂)₂(OH)₂(H₂O)].", "B3LYP-D4": 2.157}, {"member": "malonate, as C₃H₄O₄", "note": "In [Zr(C₃H₂O₄)₂(H₂O)₄].", "B3LYP-D4": 2.105}, {"member": "oxalate, as C₂H₂O₄", "note": "In [Zr(C₂O₄)₂(H₂O)₄].", "B3LYP-D4": 2.138}, {"member": "peroxide, as H₂O₂", "note": "In [Zr(O₂)₂(H₂O)₄].", "B3LYP-D4": 2.053}, {"member": "phosphate, as H₃PO₄", "note": "In [Zr(HPO₄)(H₂PO₄)(OH)(H₂O)₄].", "B3LYP-D4": 2.078}, {"member": "silicate, as H₄SiO₄", "note": "In [Zr(H₃SiO₄)₂(OH)₂(H₂O)₃].", "B3LYP-D4": 2.074}]}]}